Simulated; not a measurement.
{"material": "amorphous Sn₆₆Zn₂₇Hf₇ oxide", "nominal_atomic_percent": {"Hf": 2.56, "O": 63.37, "Sn": 24.18, "Zn": 9.89}, "how_its_cells_were_made": "The learned potential PET-MAD-S 1.6 cooled 6 melts of about 101 atoms (starting temperature 3200 to 4000 K) at 71 to 88 K/ps, with its pressure corrected to DFT's, to 45% of their starting temperature, and then to 300 K in a few ps. VASP, in r²SCAN+rVV10 without spin, then relaxed each glass's atoms and volume at 0 K. Springs kept the hot anions from pairing. So fast a quench leaves more disorder than a real glass has, and the composition may really crystallise or unmix.", "cell": "Number 3 of 6. One cell's values scatter about the glass's.", "atoms_in_the_cell": {"Hf": 3, "O": 64, "Sn": 24, "Zn": 10}, "structure": {"method": "A learned potential's quench, last relaxed in r²SCAN+rVV10 by our DFT code.", "cubic_cell_side_angstrom": 10.778, "positions_angstrom": {"Hf": [[2.51, 9.17, 5.04], [10.4, 7.64, 4.84], [2.93, 0.63, 0.79]], "O": [[6.09, 5.42, 7.17], [8.42, 7.64, 0.76], [8.42, 6.57, 4.81], [7.61, 7.78, 8.46], [6.03, 8.04, 6.26], [9.08, 3.14, 2.74], [10.11, 0.87, 3.11], [8.6, 10.28, 8.91], [6.93, 1.39, 9.49], [1.49, 1.94, 0.65], [3.27, 6.95, 1.55], [5.46, 6.49, 10.55], [4.32, 2.94, 4.58], [10.06, 8.16, 9.56], [8.91, 8.68, 6.14], [6.41, 1.0, 3.58], [7.08, 9.18, 3.9], [9.51, 8.58, 3.24], [0.16, 5.47, 9.02], [7.93, 10.52, 1.27], [5.65, 3.79, 9.49], [6.2, 9.33, 10.34], [2.08, 10.75, 2.7], [3.52, 2.43, 7.53], [3.39, 5.65, 8.0], [9.85, 3.62, 5.44], [4.83, 10.72, 8.42], [6.88, 10.55, 6.87], [0.0, 9.93, 0.79], [1.82, 8.1, 8.9], [2.54, 10.14, 6.87], [2.57, 5.34, 3.54], [2.25, 0.5, 9.43], [0.68, 2.67, 8.25], [10.64, 5.8, 3.83], [5.25, 4.68, 2.21], [6.3, 2.51, 7.09], [3.81, 0.04, 4.69], [0.5, 9.64, 4.93], [4.53, 1.37, 10.62], [2.71, 7.5, 6.17], [4.92, 10.1, 1.68], [4.12, 8.32, 4.0], [8.02, 5.7, 2.42], [1.3, 7.96, 3.47], [9.68, 2.0, 0.25], [0.15, 0.13, 7.99], [4.55, 8.11, 8.41], [1.48, 1.63, 5.51], [1.26, 2.97, 3.36], [6.8, 2.26, 1.32], [3.88, 1.83, 2.29], [8.75, 2.97, 8.39], [4.8, 5.67, 5.06], [8.18, 4.92, 10.44], [0.14, 7.57, 6.83], [5.85, 7.44, 2.24], [0.22, 4.75, 1.18], [1.06, 4.97, 6.53], [0.4, 7.22, 0.88], [8.97, 0.93, 5.93], [3.15, 9.33, 0.03], [8.7, 5.38, 7.39], [6.92, 3.76, 4.38]], "Sn": [[6.24, 0.44, 0.43], [3.17, 9.58, 8.69], [10.02, 9.17, 7.79], [7.8, 7.65, 2.74], [1.54, 6.46, 7.78], [8.77, 4.64, 3.99], [0.25, 9.9, 2.82], [2.76, 1.69, 3.95], [4.34, 6.28, 3.18], [5.6, 2.82, 2.89], [4.75, 8.15, 0.61], [9.84, 6.09, 10.65], [6.27, 9.24, 8.23], [5.56, 3.88, 5.85], [1.33, 6.22, 2.28], [0.03, 2.78, 1.74], [7.7, 6.95, 6.67], [5.31, 10.01, 3.64], [10.25, 4.08, 7.47], [5.03, 2.01, 8.71], [8.94, 9.4, 10.74], [1.87, 1.27, 7.44], [4.52, 6.83, 6.74], [7.99, 1.27, 7.65]], "Zn": [[1.2, 4.43, 4.71], [0.25, 1.45, 9.76], [7.97, 10.21, 5.26], [1.18, 8.61, 10.64], [4.53, 5.31, 9.45], [6.64, 5.43, 0.94], [8.07, 2.88, 10.57], [10.36, 1.74, 4.9], [7.3, 4.52, 8.58], [8.22, 1.26, 2.64]]}}, "density": {"method": "The volume that VASP's r²SCAN+rVV10 gave after the learned potential's quench.", "known_error": "It was 4% from the measured density (root mean square) in 45 oxide glasses and dense films.", "g_per_cm3": 6.71}, "thermal_conductivity": {"method": "Calculated by the harmonic theory of Allen and Feldman, in r²SCAN+rVV10 without spin, by our plane-wave PAW DFT code. That relaxed the cell's atoms again at its volume, to 0.003 eV/Å, and found its force constants by perturbation theory, at 500 eV and Γ. They were interpolated to 4×4×4 wavevectors, with the long-ranged forces of the Born charges. A mode's diffusivity sums its couplings to the others by the heat flux, and we gave that sum's delta function a Gaussian's standard deviation of 1 meV, which is four spacings of the lower half of the modes. The modes have Bose–Einstein statistics, and the structure is frozen at every temperature. Anharmonicity, the long free paths of sound waves, any electrons' heat and a film's interfaces are left out.", "known_error": "It usually reads low, and it failed its check on films. For about 55 bulk oxide glasses at room temperature, it gave a median 0.8 of the measured value, and 0.65 to 1.1 for eight in ten. About a quarter of those were measured as diffusivities, which we multiplied by our own heat capacities. For 19 oxide and nitride films the median was 0.8 too, but that range was 0.5 to 1.6, and it predicted the changes between one laboratory's films no better than assuming none. In–Zn and In–Ga–Zn oxides read 0.45 to 0.75, and no oxide of Hf or Zr could be checked. Other temperatures are nearly unchecked, and the cold values can be much lower still, as Si₃N₄'s was at 100 K.", "at_300_k_w_per_m_k": 0.848, "along_x_y_and_z_at_300_k_w_per_m_k": [0.913, 0.81, 0.82], "by_temperature_w_per_m_k": {"100 K": 0.452, "150 K": 0.607, "200 K": 0.716, "250 K": 0.793, "300 K": 0.848, "400 K": 0.915, "500 K": 0.952, "600 K": 0.974}}, "dielectric_response": {"method": "Perturbation theory in r²SCAN+rVV10 by our DFT code, on a shifted 2×2×2 mesh, with the ions' part from the harmonic modes at Γ. One soft mode can dominate that part in a cell.", "known_error": "These weren't themselves checked against measurements. In 356 oxide cells both constants were a median 2% above those of a method in VASP, whose static constant erred by about 25% against measured oxides. That one was 1.6 to 1.8 times too high for five of nine films with much La or Zr, and only 0.4 to 0.6 of the four highest measured constants, those of Nb₂O₅, SrTa₂O₆, LaLuO₃ and a bismuth borate.", "electronic_dielectric_constant": 4.28, "static_dielectric_constant": 15.9, "mean_born_charges_e": {"Hf": 4.75, "O": -2.12, "Sn": 4.13, "Zn": 2.25}}, "run_times": ["r²SCAN+rVV10 relaxation, perturbation theory with a field and Allen–Feldman sums in our DFT code (101 atoms): 606 s on 16 vCPUs (AMD EPYC)."]}